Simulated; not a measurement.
{"series": "Cl atoms through openings in monolayer h-BN", "what_changes": "the opening", "about": "These values are gathered from the members' own records, and the series may have further members that aren't given here. A pair of members is compared in the methods that have both. The methods disagree on it if two put it in opposite orders, each by more than any stated margin, and it's otherwise too close to tell if one is within that margin. Signs are counted likewise. A percentage is null where the mean size is within the margin. Agreement between methods doesn't show that they're right.", "quantities": [{"quantity": "the barrier for one neutral atom to pass through, from where it lands on the upper face (0 where it falls into the opening; a low one can hide a deep trap, as it leaves out the energy to get away), in eV", "methods_and_checks": ["Plane-wave PAW DFT in VASP 6.6.1, on a neutral, free-standing sheet. r²SCAN+rVV10 (in TaS₂ and NbS₂, rev-vdW-DF2) relaxed the minima and paths, which the learned potential PET-MAD-S 1.6 proposed, and the other functionals are single points at its structures. Energies are static, with no zero-point terms. This kind missed its only measured barrier: r²SCAN+rVV10 gives 4.2 eV for H through flat graphene, four times the 1.0 eV that one lab infers for it (Sun et al., arXiv:1912.09220), perhaps of another process. H's binding to graphene is within 3% of a value inferred from its lifetime on graphite, and Si's bond in graphene's vacancy within 4% of its imaged length. Six of seven observed sites or moments are right. The exception is H on h-BN, which is seen on B in a thin film, and here rests unbonded. Nothing is checked for the chalcogenides, or for a barrier at a defect. The search can miss a lower path or minimum. Two random cases that were searched again, harder and from another seed, gave the same within 1 meV, which is too few to say how often. The cell's size is still untested for atoms. The other functionals are at the main one's lattice constant, so part of their spread is strain. In graphene and h-BN, RPBE gains about 0.8 eV for each Å by which the sheet's bonds lengthen in all, which can be most of a low barrier, and rev-vdW-DF2 a third of that. "], "members": [{"member": "a 21.8° tilt boundary of pentagons and heptagons, with B–B bonds", "note": "In r²SCAN+rVV10 the top lies 5.5 eV over the free atom, so a landed atom leaves the sheet more easily than it passes, unless leaving has as high a barrier, which wasn't calculated.", "r²SCAN+rVV10": 7.26, "HSE06+D3(BJ)": 7.3, "rev-vdW-DF2": 7.04, "RPBE+D3(0)": 7.02}, {"member": "a 21.8° tilt boundary of pentagons and heptagons, with N–N bonds", "note": "In r²SCAN+rVV10 the top lies 5.8 eV over the free atom, so a landed atom leaves the sheet more easily than it passes, unless leaving has as high a barrier, which wasn't calculated.", "r²SCAN+rVV10": 6.99, "HSE06+D3(BJ)": 7.18, "rev-vdW-DF2": 6.74, "RPBE+D3(0)": 6.44}, {"member": "a Stone–Wales defect", "note": "In the atom's deepest minimum the rotated bond has turned back, so the defect is gone, which gains the sheet alone 7.1 eV in r²SCAN+rVV10. The lowest path that was found goes by way of that healed sheet, so its top is no barrier for passing through the defect, and neither that nor a binding energy is given. At the top of the path the guest has pulled one of the sheet's atoms from its place."}, {"member": "no defect", "note": "In r²SCAN+rVV10 the top lies 8.8 eV over the free atom, so a landed atom leaves the sheet more easily than it passes, unless leaving has as high a barrier, which wasn't calculated.", "r²SCAN+rVV10": 9.4, "HSE06+D3(BJ)": 9.69, "rev-vdW-DF2": 8.99, "RPBE+D3(0)": 8.61}, {"member": "a single B vacancy", "r²SCAN+rVV10": 2.37, "HSE06+D3(BJ)": 2.34, "rev-vdW-DF2": 1.83, "RPBE+D3(0)": 2.12}, {"member": "a single B vacancy whose 3 rim atoms are replaced by O", "note": "In r²SCAN+rVV10 the top lies 2.8 eV over the free atom, so a landed atom leaves the sheet more easily than it passes, unless leaving has as high a barrier, which wasn't calculated.", "r²SCAN+rVV10": 3.47, "HSE06+D3(BJ)": 3.4, "rev-vdW-DF2": 3.44, "RPBE+D3(0)": 3.38}, {"member": "a single N vacancy", "note": "In r²SCAN+rVV10 the top lies 0.6 eV over the free atom, so a landed atom leaves the sheet more easily than it passes, unless leaving has as high a barrier, which wasn't calculated. In r²SCAN+rVV10 the cell's moment is 0 μB at the upper landing and 2 at the top, so the barrier assumes that the spin changes freely on the way.", "r²SCAN+rVV10": 5.22, "HSE06+D3(BJ)": 5.31, "rev-vdW-DF2": 5.4, "RPBE+D3(0)": 5.62}, {"member": "a divacancy", "note": "In r²SCAN+rVV10 the top lies 3.7 eV under the free atom, so the barrier and any rate are only those of moving between two bound sites, and not of getting free. In r²SCAN+rVV10 the opening holds the atom 3.9 eV more tightly than the perfect sheet's face does, so getting away costs more than passing. At the top the sheet's bonds are 0.27 Å shorter in all than at the landing. By a fit across our cases, that alone raises RPBE+D3(0)'s value by about 0.2 eV, as the sheet isn't at its own lattice constant, so the spread here isn't that of the fully relaxed methods.", "r²SCAN+rVV10": 0.8, "HSE06+D3(BJ)": 0.74, "rev-vdW-DF2": 0.82, "RPBE+D3(0)": 1.01}, {"member": "a four-atom hole (one B and its three neighbours)", "note": "In r²SCAN+rVV10 the top lies 1.4 eV under the free atom, so the barrier and any rate are only those of moving between two bound sites, and not of getting free. In r²SCAN+rVV10 the opening holds the atom 1.7 eV more tightly than the perfect sheet's face does, so getting away costs more than passing. At the top the sheet's bonds are 0.46 Å shorter in all than at the landing. By a fit across our cases, that alone raises RPBE+D3(0)'s value by about 0.4 eV, as the sheet isn't at its own lattice constant, so the spread here isn't that of the fully relaxed methods.", "r²SCAN+rVV10": 0.89, "HSE06+D3(BJ)": 0.83, "rev-vdW-DF2": 0.83, "RPBE+D3(0)": 1.09}, {"member": "a four-atom hole (one N and its three neighbours)", "note": "There is no barrier to give, as no path gave a reliable top."}, {"member": "a four-atom hole (one N and its three neighbours) whose 6 rim atoms are replaced by O", "note": "A trap lies on the path, out of which the atom has to climb about 1.4 eV in r²SCAN+rVV10, more than the barrier from above. In r²SCAN+rVV10 the top lies 0.8 eV over the free atom, so a landed atom leaves the sheet more easily than it passes, unless leaving has as high a barrier, which wasn't calculated.", "r²SCAN+rVV10": 1.18, "HSE06+D3(BJ)": 1.25, "rev-vdW-DF2": 1.24, "RPBE+D3(0)": 1.47}, {"member": "a four-atom hole (one N and its three neighbours) whose 6 rim atoms each carry one H", "note": "In r²SCAN+rVV10 the top lies 0.4 eV over the free atom, so a landed atom leaves the sheet more easily than it passes, unless leaving has as high a barrier, which wasn't calculated.", "r²SCAN+rVV10": 1.25, "HSE06+D3(BJ)": 1.37, "rev-vdW-DF2": 1.16, "RPBE+D3(0)": 1.25}, {"member": "a six-atom hole (one ring)", "note": "From above the atom relaxes as far as it does from below, so no barrier was found on the way in. What holds it back is the depth of its minimum. In r²SCAN+rVV10 the opening holds the atom 3.2 eV more tightly than the perfect sheet's face does, so getting away costs more than passing.", "r²SCAN+rVV10": 0.0}, {"member": "a six-atom hole (one ring) whose 6 rim atoms each carry one H", "r²SCAN+rVV10": 0.73, "HSE06+D3(BJ)": 0.72, "rev-vdW-DF2": 0.72, "RPBE+D3(0)": 0.73}], "agreement": {"margin": 0.1, "all methods": {"on_each_member's_sign": {"agree": 11, "disagree": 0}, "on_each_pair's_order": {"agree": 52, "disagree": 1, "too_close_to_tell": 2}}, "HSE06+D3(BJ) against r²SCAN+rVV10": {"on_each_member's_sign": {"agree": 11, "disagree": 0}, "on_each_pair's_order": {"agree": 52, "disagree": 0, "too_close_to_tell": 3}, "mean_difference": 0.0518, "mean_absolute_difference_as_percent_of_the_mean_size": 2.6, "mean_absolute_difference_in_changes_between_members_as_percent_of_their_mean_size": 3.7}, "rev-vdW-DF2 against r²SCAN+rVV10": {"on_each_member's_sign": {"agree": 11, "disagree": 0}, "on_each_pair's_order": {"agree": 52, "disagree": 0, "too_close_to_tell": 3}, "mean_difference": -0.123, "mean_absolute_difference_as_percent_of_the_mean_size": 4.7, "mean_absolute_difference_in_changes_between_members_as_percent_of_their_mean_size": 6.9}, "RPBE+D3(0) against r²SCAN+rVV10": {"on_each_member's_sign": {"agree": 11, "disagree": 0}, "on_each_pair's_order": {"agree": 52, "disagree": 0, "too_close_to_tell": 3}, "mean_difference": -0.0745, "mean_absolute_difference_as_percent_of_the_mean_size": 7.6, "mean_absolute_difference_in_changes_between_members_as_percent_of_their_mean_size": 11.9}}}, {"quantity": "the atom's binding energy in the deepest minimum that was found at the opening with the sheet's atoms in their places, from the free atom (positive where it binds), in eV", "methods_and_checks": ["Plane-wave PAW DFT in VASP 6.6.1, on a neutral, free-standing sheet. r²SCAN+rVV10 (in TaS₂ and NbS₂, rev-vdW-DF2) relaxed the minima and paths, which the learned potential PET-MAD-S 1.6 proposed, and the other functionals are single points at its structures. Energies are static, with no zero-point terms. This kind missed its only measured barrier: r²SCAN+rVV10 gives 4.2 eV for H through flat graphene, four times the 1.0 eV that one lab infers for it (Sun et al., arXiv:1912.09220), perhaps of another process. H's binding to graphene is within 3% of a value inferred from its lifetime on graphite, and Si's bond in graphene's vacancy within 4% of its imaged length. Six of seven observed sites or moments are right. The exception is H on h-BN, which is seen on B in a thin film, and here rests unbonded. Nothing is checked for the chalcogenides, or for a barrier at a defect. The search can miss a lower path or minimum. Two random cases that were searched again, harder and from another seed, gave the same within 1 meV, which is too few to say how often. The cell's size is still untested for atoms. The other functionals are at the main one's lattice constant, so part of their spread is strain. In graphene and h-BN, RPBE gains about 0.8 eV for each Å by which the sheet's bonds lengthen in all, which can be most of a low barrier, and rev-vdW-DF2 a third of that. "], "members": [{"member": "a 21.8° tilt boundary of pentagons and heptagons, with B–B bonds", "r²SCAN+rVV10": 1.78, "HSE06+D3(BJ)": 1.65, "rev-vdW-DF2": 1.78, "RPBE+D3(0)": 1.68}, {"member": "a 21.8° tilt boundary of pentagons and heptagons, with N–N bonds", "r²SCAN+rVV10": 1.43, "HSE06+D3(BJ)": 1.3, "rev-vdW-DF2": 1.52, "RPBE+D3(0)": 1.48}, {"member": "no defect", "r²SCAN+rVV10": 0.64, "HSE06+D3(BJ)": 0.5, "rev-vdW-DF2": 0.74, "RPBE+D3(0)": 0.62}, {"member": "a single B vacancy", "r²SCAN+rVV10": 2.4, "HSE06+D3(BJ)": 2.52, "rev-vdW-DF2": 2.61, "RPBE+D3(0)": 2.43}, {"member": "a single B vacancy whose 3 rim atoms are replaced by O", "r²SCAN+rVV10": 0.63, "HSE06+D3(BJ)": 0.5, "rev-vdW-DF2": 0.73, "RPBE+D3(0)": 0.6}, {"member": "a single N vacancy", "r²SCAN+rVV10": 4.61, "HSE06+D3(BJ)": 4.7, "rev-vdW-DF2": 4.62, "RPBE+D3(0)": 4.44}, {"member": "a divacancy", "r²SCAN+rVV10": 4.53, "HSE06+D3(BJ)": 4.5, "rev-vdW-DF2": 4.08, "RPBE+D3(0)": 3.76}, {"member": "a four-atom hole (one B and its three neighbours)", "r²SCAN+rVV10": 2.34, "HSE06+D3(BJ)": 2.24, "rev-vdW-DF2": 2.14, "RPBE+D3(0)": 1.94}, {"member": "a four-atom hole (one N and its three neighbours)", "r²SCAN+rVV10": 3.02, "HSE06+D3(BJ)": 3.02, "rev-vdW-DF2": 2.2, "RPBE+D3(0)": 1.61}, {"member": "a four-atom hole (one N and its three neighbours) whose 6 rim atoms are replaced by O", "note": "In r²SCAN+rVV10 a minimum away from the opening lies 0.25 eV deeper.", "r²SCAN+rVV10": 0.35, "HSE06+D3(BJ)": 0.23, "rev-vdW-DF2": 0.42, "RPBE+D3(0)": 0.32}, {"member": "a four-atom hole (one N and its three neighbours) whose 6 rim atoms each carry one H", "r²SCAN+rVV10": 0.9, "HSE06+D3(BJ)": 0.69, "rev-vdW-DF2": 1.03, "RPBE+D3(0)": 0.94}, {"member": "a six-atom hole (one ring)", "r²SCAN+rVV10": 3.88, "HSE06+D3(BJ)": 3.73, "rev-vdW-DF2": 3.97, "RPBE+D3(0)": 3.69}, {"member": "a six-atom hole (one ring) whose 6 rim atoms each carry one H", "r²SCAN+rVV10": 0.76, "HSE06+D3(BJ)": 0.51, "rev-vdW-DF2": 0.91, "RPBE+D3(0)": 0.83}], "agreement": {"margin": 0.1, "all methods": {"on_each_member's_sign": {"agree": 13, "disagree": 0}, "on_each_pair's_order": {"agree": 69, "disagree": 2, "too_close_to_tell": 7}}, "HSE06+D3(BJ) against r²SCAN+rVV10": {"on_each_member's_sign": {"agree": 13, "disagree": 0}, "on_each_pair's_order": {"agree": 73, "disagree": 0, "too_close_to_tell": 5}, "mean_difference": -0.0908, "mean_absolute_difference_as_percent_of_the_mean_size": 5.9, "mean_absolute_difference_in_changes_between_members_as_percent_of_their_mean_size": 6.9}, "rev-vdW-DF2 against r²SCAN+rVV10": {"on_each_member's_sign": {"agree": 13, "disagree": 0}, "on_each_pair's_order": {"agree": 73, "disagree": 1, "too_close_to_tell": 4}, "mean_difference": -0.04, "mean_absolute_difference_as_percent_of_the_mean_size": 8.9, "mean_absolute_difference_in_changes_between_members_as_percent_of_their_mean_size": 16.0}, "RPBE+D3(0) against r²SCAN+rVV10": {"on_each_member's_sign": {"agree": 13, "disagree": 0}, "on_each_pair's_order": {"agree": 71, "disagree": 2, "too_close_to_tell": 5}, "mean_difference": -0.225, "mean_absolute_difference_as_percent_of_the_mean_size": 12.1, "mean_absolute_difference_in_changes_between_members_as_percent_of_their_mean_size": 23.0}}}]}